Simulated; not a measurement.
{"formula": "RbLiPb2Br6", "space_group": "R3", "property": "refractive index and optical absorption", "method": {"name": "r²SCAN+rVV10 by independent particles, moved to HSE06's gap, without excitons, local fields, phonons or spin–orbit coupling", "program": "dft", "known_error": "In our tests on 54 crystals with direct gaps over 1.2 eV, it missed the refractive index measured below the gap by 3% on average, while Abbe numbers were about a quarter too high, and absorption near the edge was often only half the measured."}, "notes": ["The onsets share the error of HSE06's gap. In our tests on 56 compounds of Tl, Pb or Bi, HSE06 without spin–orbit coupling missed the measured gap by 0.5 eV on average, and was usually too wide.", "If this is a halide perovskite, its gap with the coupling is far too narrow: in our tests by 0.5 eV with germanium, and in static cubic cells by 1.1 to 2.1 with tin and 1.5 with lead.", "Coordinates of k are in the reciprocal axes of the conventional cell.", "The remaining notes are on the crystal's structure and ground state.", "Without spin–orbit coupling, the gap in r²SCAN+rVV10 of a halide of Tl or Pb is typically about 10% too narrow.", "With spin–orbit coupling a gap in r²SCAN+rVV10 is usually too narrow, so it needn't be nearer the real one than the gap without."], "caution": "Some of these results are doubtful; see the notes after them.", "values": {"refractive_index_at_long_wavelengths": 2.03, "electronic_permittivity": 4.14, "refractive_index_at_589_nm": 2.14, "refractive_index_at_589_nm_by_polarisation": {"across c": 2.14, "along c": 2.13}, "birefringence_at_long_wavelengths": 0.005, "birefringence_at_589_nm": 0.002, "abbe_number": 13, "onset_of_direct_absorption_at_1_per_μm_eV": 3.62, "onset_above_band_gap_eV": 0.12, "onset_of_direct_absorption_at_10_per_μm_eV": 3.91, "direct_absorption_at_589_nm_per_μm": 0, "efficiency_of_an_ideal_solar_cell_0.5_μm_thick_by_direct_absorption_percent": 0.8}, "structure": {"cell": {"a": 7.63, "c": 20.463}, "sites": [["Rb", "3a", 0, 0, 0], ["Li", "3a", 0, 0, 0.4757], ["Pb", "3a", 0, 0, 0.2822], ["Pb", "3a", 0, 0, 0.7984], ["Br", "9b", 0.0115, 0.3567, 0.2157], ["Br", "9b", 0.0279, 0.6118, 0.0548]], "relaxed_in": "r²SCAN+rVV10", "starting_structure": "a calculated one from the Alexandria database"}, "ground_state": {"method": "r²SCAN+rVV10", "program": "dft", "energy_above_hull_meV_per_atom": 78, "magnetic_order": "none"}, "notes_on_the_results": {"notes": ["Every transition is moved up by 0.37 eV, which makes the least direct gap 3.62 eV, as in HSE06. The band gap in HSE06 is 3.50 eV, and without phonons nothing is absorbed between the two.", "The transition across r²SCAN+rVV10's least direct gap, at a point near k = (0, 0, 0.25), is allowed: its Kane energy 2|p|²/m is 1.71 eV, as a mean over polarisations (2.6 across c and 0.00 along c). Another strong transition lies only 0.11 eV higher, and isn't counted.", "Up to 11 eV, the mean ε₂, smoothed by 0.1 eV, has peaks of 6.2 at 5.1 eV and 3.7 at 9.0 eV.", "Spin–orbit coupling, which is left out, narrows the least direct gap by 1.10 eV, and may move the onsets by as much. The Abbe number would be lower, with the edge so near to blue light. A solar cell's efficiency could be far from this one."]}, "run_times": {"this_property": ["HSE06 single point with band energies (10 atoms, 16 k-points, bands at 2 k-points): 21 s on 16 vCPUs (Intel Xeon).", "r²SCAN+rVV10 single point with independent-particle optics (10 atoms, 4×4×4 k-mesh, 101 bands, k·p interpolation between the k-points): 54 s on 4 vCPUs (Intel Xeon).", "r²SCAN+rVV10 single point with independent-particle optics (10 atoms, 4×4×4 k-mesh, 1 k-point for the optics, 25 empty bands): 62 s on 4 vCPUs (Intel Xeon).", "Together these used 13 vCPU-minutes."]}}